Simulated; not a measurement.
{"title": "First ligand exchange, on amorphous Si₃N₄ with 4.3 NH₂ and 4.3 NH per nm²: SiMe₃(NMe₂) binds at N–H and loses NMe₂ as HNMe₂", "sort": "first ligand exchange", "process": "Steps of this sort occur in an inhibitor's adsorption for area-selective deposition. These molecules and this surface are one of many combinations that were calculated for comparison, and need not be a working process.", "equation": "N–H* + SiMe₃(NMe₂) → N–SiMe₃* + HNMe₂", "notation": "A star marks what is bound to the surface. Me is methyl and NMe₂ is dimethylamido.", "surface": "amorphous Si₃N₄ with 4.3 NH₂ and 4.3 NH per nm²", "molecules": ["SiMe₃(NMe₂), (dimethylamino)trimethylsilane (DMATMS)", "HNMe₂, dimethylamine"], "series": [{"series": "on several surfaces: SiMe₃(NMe₂) binds at X–H and loses NMe₂ as HNMe₂", "what_changes": "the surface", "here": "amorphous Si₃N₄ with 4.3 NH₂ and 4.3 NH per nm²"}], "method": {"slab": "The slab was cut from a glass that learned NEP potentials quenched from the melt, and that r²SCAN+rVV10 relaxed to zero stress. Its lower part is held, and the cut bonds there are capped with H. The learned PET-MAD-S 1.6 annealed both the glass and the slab's top, and r²SCAN+rVV10 then chose among several forms. This is one patch of 1.2 nm² of one glass, whose sites differ from each other and from other patches'. Its top has tetrahedra that share an edge, which may be unusually reactive. For this record DFT relaxed all but the 39 held atoms of the slab's 105 (Si₃₁N₄₆H₂₈), in a periodic cell of 10.73 by 10.87 Å at 87° (1.16 nm²) that is 27.5 Å high.", "dft": "Plane-wave PAW DFT in our DFT code, with a cutoff of 510 eV (around which the plane waves fade out), the Γ point alone, Gaussian smearing of 0.01 eV and a dipole correction. Each gas is one molecule in a box, at the same cutoff. Structures were converged on r²SCAN+rVV10's own forces, to 0.03 eV/Å unless a doubt says otherwise, by our optimiser, in which a learned potential only chooses the next point. Each energy is then a single point with a search for lower electronic states, magnetic ones included. The values in HSE06-D3(BJ), rev-vdW-DF2, RPBE and ωB97M-V are such single points on r²SCAN+rVV10's structures, and not those methods' own minima or saddles. RPBE has no dispersion term, so can put a state that dispersion binds, as it does a large adsorbed molecule, far too high.", "search": "Paths were searched with the potential PET-MAD (PET-MAD-S 1.6, learned from r²SCAN without spin), with D3(BJ) added. From 7 choices of reacting atoms it relaxed 224 poses with the bonds half made, tried to climb from 32 of them to saddles, and drove the bonds from 20 other starts, and found 47 paths, repeats included. The choices were of these sorts: at an NH₂ bonded to one Si, with that group's own hydrogen; at an NH bonded to two Si, with that group's own hydrogen; at an NH₂ bonded to one Si, whose proton is passed on by an NH₂ bonded to one Si; at an NH₂ bonded to one Si, whose proton is passed on by an NH bonded to two Si. A second learned potential made 183 further searches for saddles and relaxed 200 poses of the adsorbed gas. 8 of the lowest paths were then tried in DFT. The record gives one that runs downhill from the gas if there is one, and otherwise the lowest, preferring those without side reactions. Each saddle has a negative curvature in DFT, and was followed down on both sides. A lower path, or another reaction altogether, may exist. Any barrier between the gas and the path's start wasn't searched for in DFT.", "zero_point_terms": "They are harmonic, from the vibrations of 11 atoms at and around the reacting bonds, with all the others held. Each is for r²SCAN+rVV10's own states, and needn't suit a method whose value is between others. None is given for a value whose free molecule isn't wholly among those atoms.", "warnings": "The optimiser's points go through the program's interface for dynamics, which can warn of a trajectory's energy whenever the search jumps to an unrelated structure. A real change of electronic state at a given structure shows against its single point, and is then listed as a doubt."}, "known_errors": ["This sort of step missed our check against measurements. Against 4 measured apparent activation energies, of silanes with silica's OH and of water with Al–CH₃, with zero-point terms added, r²SCAN+rVV10 was off by 0.27 eV on average (31% of their mean size), and too low in 2. On the same structures the error was 0.26 eV (30%) in HSE06-D3(BJ), 0.28 eV (33%) in rev-vdW-DF2, 0.48 eV (56%) in RPBE. Of 5 differences over 0.3 eV between those cases, r²SCAN+rVV10 had the right sign in 3, and was off by 0.45 eV (55%) on average. One reference was measured in supercritical CO₂, and one is our slope through two measured rates. No barrier of a metal precursor, or on a nitride, was checked. As a rough test of energies, one molecule's ligand exchanges in r²SCAN+rVV10 released this share of a whole cycle's measured heat, which includes the film's condensation: 72% for Al₂O₃.", "In 97 random steps of this kind, searched with one potential, a second search with twice the tries found a path more than 0.1 eV lower, or one with no barrier, in 16, where barriers averaged 0.9 eV. Three slower ones hadn't ended, and neither search can find a mechanism that wasn't among its routes.", "On our structures, mostly of non-metals, VASP's single points repeated 133 of r²SCAN+rVV10's barriers to 0.008 eV on average (1% of their mean size), and 159 reaction energies to 0.012 eV (1%). A finer k-mesh moved such values by under 0.01 eV on average (under 1%), and by 0.17 eV at most.", "Energies are electronic ones, extrapolated to no smearing, with no zero-point, thermal or entropy terms and no spin–orbit coupling. They hold for this slab and coverage, and the slab's size wasn't varied for this case."], "reacting_bonds": {"site_and_mechanism": "at an NH₂ bonded to one Si, with that group's own hydrogen", "bonds_to_form": ["H102–N120", "Si106–N100"], "bonds_to_break": ["N100–H102"], "bonds_free_to_break_or_stay": ["Si106–N120"]}, "outcome": "One saddle was found on the path.", "values": [{"quantity": "barrier", "definition": "The energy of the saddle less that of the path's start.", "eV": {"r²SCAN+rVV10": 1.35, "HSE06-D3(BJ)": 1.37, "rev-vdW-DF2": 1.29, "RPBE": 1.57, "ωB97M-V": 1.4}, "agreement": "The slab's 4 methods with dispersion span 0.11 eV, or 8% of r²SCAN+rVV10's value.", "zero_point_term_to_add_eV": {"r²SCAN+rVV10": -0.06}}, {"quantity": "saddle's energy from the gas", "definition": "The energy of the saddle less that of the reactants apart. It's negative where the saddle lies below the gas's level.", "eV": {"r²SCAN+rVV10": 0.67, "HSE06-D3(BJ)": 0.61, "rev-vdW-DF2": 0.69, "RPBE": 1.9, "ωB97M-V": 0.66}, "agreement": "The slab's 4 methods with dispersion agree on the sign, and span 0.08 eV, or 12% of r²SCAN+rVV10's value. RPBE, without dispersion, has the same sign as r²SCAN+rVV10."}, {"quantity": "reverse barrier", "definition": "The energy of the saddle less that of the path's end.", "eV": {"r²SCAN+rVV10": 1.58, "HSE06-D3(BJ)": 1.69, "rev-vdW-DF2": 1.47, "RPBE": 1.53, "ωB97M-V": 1.66}, "agreement": "The slab's 4 methods with dispersion span 0.22 eV, or 14% of r²SCAN+rVV10's value.", "zero_point_term_to_add_eV": {"r²SCAN+rVV10": -0.1}}, {"quantity": "largest rise", "definition": "Each method's own largest rise from one state to a later one, between the reactants and the products, among the states that it calculated. In r²SCAN+rVV10 it's from the path's start to the saddle.", "eV": {"r²SCAN+rVV10": 1.35, "HSE06-D3(BJ)": 1.37, "rev-vdW-DF2": 1.29, "RPBE": 1.9, "ωB97M-V": 1.4}, "agreement": "The slab's 4 methods with dispersion span 0.11 eV, or 8% of r²SCAN+rVV10's value.", "zero_point_term_to_add_eV": {"r²SCAN+rVV10": -0.06}}, {"quantity": "adsorption energy", "definition": "The energy of the path's start less that of the reactants apart. It's negative where the gas binds, before it reacts. Only places near the reacting sites were searched.", "eV": {"r²SCAN+rVV10": -0.68, "HSE06-D3(BJ)": -0.75, "rev-vdW-DF2": -0.6, "RPBE": 0.33, "ωB97M-V": -0.74}, "agreement": "The slab's 4 methods with dispersion agree on the sign, and span 0.15 eV, or 22% of r²SCAN+rVV10's value. RPBE, without dispersion, has the opposite sign to r²SCAN+rVV10."}, {"quantity": "reaction energy", "definition": "The energy of the products apart less that of the reactants apart. It's negative where the step releases energy. The surface after was relaxed from this path's end, and may not be in its lowest form.", "eV": {"r²SCAN+rVV10": -0.42, "HSE06-D3(BJ)": -0.54, "rev-vdW-DF2": -0.34, "RPBE": 0.05, "ωB97M-V": -0.44}, "agreement": "The slab's 4 methods with dispersion agree on the sign, and span 0.20 eV, or 48% of r²SCAN+rVV10's value. RPBE, without dispersion, has the opposite sign to r²SCAN+rVV10."}, {"quantity": "reaction energy to the lowest product found", "definition": "The same equation's energy, to the lowest product of a separate search over sites and conformers, which a learned potential proposed and DFT relaxed. No path to that product was calculated. This case's series take this value. Its route or site, before it relaxed: at an NH bonded to two Si, with that group's own hydrogen. In it N72 is bonded to Si106, Si69 and Si59; Si106 is bonded to N72, C115, C107 and C111.", "eV": {"r²SCAN+rVV10": -0.55, "HSE06-D3(BJ)": -0.73, "rev-vdW-DF2": -0.53, "RPBE": -0.05, "ωB97M-V": -0.63}, "agreement": "The slab's 4 methods with dispersion agree on the sign, and span 0.20 eV, or 36% of r²SCAN+rVV10's value. RPBE, without dispersion, has the same sign as r²SCAN+rVV10."}, {"quantity": "reaction energy before anything leaves", "definition": "The energy of the path's end less that of the reactants apart.", "eV": {"r²SCAN+rVV10": -0.91, "HSE06-D3(BJ)": -1.07, "rev-vdW-DF2": -0.78, "RPBE": 0.38, "ωB97M-V": -0.99}, "agreement": "The slab's 4 methods with dispersion agree on the sign, and span 0.29 eV, or 32% of r²SCAN+rVV10's value. RPBE, without dispersion, has the opposite sign to r²SCAN+rVV10."}, {"quantity": "desorption energy of what leaves", "definition": "The energy of the products apart less that of the path's end. It includes the surface's relaxation afterwards, and no barrier to it was searched for.", "eV": {"r²SCAN+rVV10": 0.5, "HSE06-D3(BJ)": 0.53, "rev-vdW-DF2": 0.45, "RPBE": -0.33, "ωB97M-V": 0.55}, "agreement": "The slab's 4 methods with dispersion agree on the sign, and span 0.10 eV, or 20% of r²SCAN+rVV10's value. RPBE, without dispersion, has the opposite sign to r²SCAN+rVV10."}], "notes": ["No rate is given, since the barrier or the vibrations that were calculated don't support one."], "states": {"about": "All of these are r²SCAN+rVV10's, unless a key names another method. An atom's number is its place in the cell, and a bonded neighbour is any atom within about 1.3 times the sum of the covalent radii, which at a saddle can be a mere contact. Energies count from the surface before the step, with any arriving gas far away. An imaginary wavenumber is from DFT's curvature along a direction that the optimiser's model gave, so its size is a lower limit. Stiff vibrations are the harmonic ones above 1300 cm⁻¹, of the atoms around the reacting bonds alone. Bader's charges are left out where their basins were doubtful, and on a slab with covalent bonds between like atoms, where their signs can mislead. Löwdin's are on another scale, and are too positive by the electrons that their orbitals miss, as their mean shows. A slab's gap and edges are those of the whole thin slab at its k-points, surface states and underside included, so they aren't the material's own. Where a molecule has no bound empty level, its LUMO is a state of its box. The dipole is the whole cell's, and is positive where its positive end is on top.", "in_order": [{"state": "the surface before the step", "is": "a minimum", "lengths_Å": {"N100–H102": 1.01}, "stiff_vibrations_per_cm": [1576, 3507, 3594], "bonded_neighbours_Å": {"N100": "H102 1.01, H101 1.01, Si64 1.74", "H102": "N100 1.01"}, "loewdin_charges_e": {"N100": -0.89, "H102": 0.33, "mean of all atoms": 0.06}, "gap_eV": {"r²SCAN+rVV10": 3.77, "HSE06-D3(BJ)": 4.4}, "band_edges_from_the_vacuum_eV": {"r²SCAN+rVV10": {"highest_filled": -4.53, "lowest_empty": -0.76}, "HSE06-D3(BJ)": {"highest_filled": -5.15, "lowest_empty": -0.75}}, "dipole_e_Å": 0.48}, {"state": "the arriving gas", "is": "a molecule of SiC₅H₁₅N", "lengths_Å": {"Si106–N120": 1.73}, "bonded_neighbours_Å": {"Si106": "N120 1.73, C111 1.87, C107 1.87, C115 1.88", "N120": "C121 1.45, C119 1.45, Si106 1.73"}, "loewdin_charges_e": {"Si106": 1.33, "N120": -0.48, "mean of all atoms": 0.03}, "homo_lumo_gap_eV": {"r²SCAN+rVV10": 4.76, "HSE06-D3(BJ)": 5.12}}, {"state": "the path's start", "is": "a minimum", "energy_eV": -0.68, "lengths_Å": {"H102–N120": 2.14, "Si106–N100": 3.85, "N100–H102": 1.02, "Si106–N120": 1.75}, "stiff_vibrations_per_cm": [1600, 3410, 3588], "bonded_neighbours_Å": {"N100": "H101 1.01, H102 1.02, Si64 1.70", "H102": "N100 1.02", "Si106": "N120 1.75, C107 1.86, C111 1.87, C115 1.88", "N120": "C121 1.46, C119 1.46, Si106 1.75"}, "loewdin_charges_e": {"N100": -0.88, "H102": 0.3, "Si106": 1.31, "N120": -0.47, "mean of all atoms": 0.05}, "gap_eV": {"r²SCAN+rVV10": 3.81, "HSE06-D3(BJ)": 4.42}, "dipole_e_Å": 0.43}, {"state": "the saddle", "is": "a saddle", "energy_eV": 0.67, "lengths_Å": {"H102–N120": 1.1, "Si106–N100": 2.4, "N100–H102": 1.58, "Si106–N120": 1.89}, "angles_deg": {"N100–H102–N120": 137, "Si106–N120–H102": 90, "H102–N100–Si106": 62, "N120–Si106–N100": 70}, "imaginary_wavenumber_per_cm": 190, "stiff_vibrations_per_cm": [1603, 2320, 3439], "bonded_neighbours_Å": {"N100": "H101 1.02, Si64 1.68", "H102": "N120 1.10", "Si106": "C111 1.87, C107 1.88, C115 1.90, N120 1.89", "N120": "H102 1.10, C121 1.47, C119 1.47, Si106 1.89"}, "loewdin_charges_e": {"N100": -1.0, "H102": 0.32, "Si106": 1.28, "N120": -0.32, "mean of all atoms": 0.05}, "gap_eV": {"r²SCAN+rVV10": 3.61, "HSE06-D3(BJ)": 4.21}, "dipole_e_Å": 0.51}, {"state": "the path's end", "is": "a minimum", "energy_eV": -0.91, "lengths_Å": {"H102–N120": 1.02, "Si106–N100": 1.75, "N100–H102": 3.36, "Si106–N120": 3.74}, "stiff_vibrations_per_cm": [1468, 3466, 3475], "bonded_neighbours_Å": {"N100": "H101 1.02, Si64 1.71, Si106 1.75", "H102": "N120 1.02", "Si106": "N100 1.75, C115 1.87, C111 1.87, C107 1.87", "N120": "H102 1.02, C119 1.45, C121 1.45"}, "loewdin_charges_e": {"N100": -0.96, "H102": 0.28, "Si106": 1.34, "N120": -0.39, "mean of all atoms": 0.05}, "gap_eV": {"r²SCAN+rVV10": 3.96, "HSE06-D3(BJ)": 4.69}, "dipole_e_Å": 0.21}, {"state": "the surface after the step", "is": "a minimum", "lengths_Å": {"Si106–N100": 1.74}, "stiff_vibrations_per_cm": [3457], "bonded_neighbours_Å": {"N100": "H101 1.02, Si64 1.71, Si106 1.74", "Si106": "N100 1.74, C111 1.87, C115 1.87, C107 1.87"}, "loewdin_charges_e": {"N100": -0.97, "Si106": 1.34, "mean of all atoms": 0.05}, "gap_eV": {"r²SCAN+rVV10": 3.91, "HSE06-D3(BJ)": 4.59}, "band_edges_from_the_vacuum_eV": {"r²SCAN+rVV10": {"highest_filled": -4.81, "lowest_empty": -0.9}, "HSE06-D3(BJ)": {"highest_filled": -5.44, "lowest_empty": -0.85}}, "dipole_e_Å": 0.3}, {"state": "the leaving gas", "is": "a molecule of C₂H₇N", "lengths_Å": {"H102–N120": 1.01}, "stiff_vibrations_per_cm": [1477, 3516], "bonded_neighbours_Å": {"H102": "N120 1.01", "N120": "H102 1.01, C121 1.45, C119 1.45"}, "loewdin_charges_e": {"H102": 0.31, "N120": -0.41, "mean of all atoms": 0.04}, "homo_lumo_gap_eV": {"r²SCAN+rVV10": 5.14, "HSE06-D3(BJ)": 5.59}}]}, "structures": {"about": "Positions in Å of the reacting groups and the atoms that hold them, with the vacuum along +z. The slab is periodic in its plane, so two bonded atoms may be printed a cell apart. The minima and saddles are r²SCAN+rVV10's.", "the path's start": "Si64 7.92 7.49 12.56; N100 7.14 7.50 14.08; H101 6.39 6.85 14.25; H102 6.98 8.36 14.60; Si106 7.92 9.69 17.15; C107 8.52 7.94 17.38; H108 7.93 7.39 18.12; H109 8.50 7.40 16.44; H110 9.56 7.95 17.74; C111 9.21 10.68 16.21; H112 10.09 10.81 16.84; H113 8.85 11.68 15.95; H114 9.54 10.17 15.30; C115 7.65 10.51 18.81; H116 7.33 11.55 18.70; H117 8.56 10.51 19.42; H118 6.87 9.99 19.39; C119 5.43 8.67 16.54; N120 6.45 9.66 16.21; C121 5.82 10.95 15.93; H122 5.89 7.69 16.72; H123 4.73 8.56 15.70; H124 4.84 8.94 17.43; H125 6.56 11.69 15.65; H126 5.26 11.33 16.80; H127 5.11 10.85 15.11", "the saddle": "Si64 7.88 7.47 12.62; N100 6.98 7.45 14.04; H101 6.31 6.68 13.95; H102 6.08 8.58 14.69; Si106 7.11 7.75 16.42; C107 6.71 5.91 16.44; H108 5.73 5.70 16.01; H109 7.45 5.38 15.84; H110 6.72 5.51 17.46; C111 8.86 8.31 16.04; H112 9.41 7.44 15.65; H113 9.38 8.69 16.92; H114 8.89 9.05 15.25; C115 6.89 8.23 18.25; H116 7.10 9.28 18.45; H117 7.60 7.65 18.85; H118 5.90 8.01 18.64; C119 4.39 8.44 15.91; N120 5.78 8.87 15.71; C121 5.94 10.31 15.97; H122 4.24 7.46 15.44; H123 3.72 9.15 15.43; H124 4.15 8.38 16.97; H125 6.98 10.60 15.83; H126 5.64 10.54 17.00; H127 5.31 10.87 15.28", "the path's end": "Si64 7.89 7.50 12.59; N100 7.06 7.50 14.08; H101 6.13 7.92 14.13; H102 3.79 8.07 14.60; Si106 7.59 7.09 15.69; C107 6.74 5.53 16.29; H108 5.69 5.53 16.03; H109 7.21 4.64 15.85; H110 6.82 5.42 17.38; C111 9.44 6.82 15.74; H112 9.79 6.10 15.00; H113 9.73 6.47 16.73; H114 9.95 7.78 15.57; C115 7.20 8.50 16.84; H116 7.76 9.40 16.56; H117 7.48 8.26 17.88; H118 6.14 8.73 16.81; C119 3.20 6.97 16.21; N120 3.97 8.04 15.59; C121 3.70 9.33 16.20; H122 3.31 6.06 15.63; H123 2.12 7.20 16.30; H124 3.58 6.79 17.22; H125 4.27 10.11 15.69; H126 4.01 9.30 17.25; H127 2.64 9.62 16.17"}, "run_times": ["search for the step's paths with the learned potential PET-MAD and D3(BJ) (127 atoms): 6,093 s on 16 vCPUs (Intel Xeon).", "first guesses at the step's saddles with the learned potential PET-MAD and D3(BJ) (127 atoms): 593 s on 16 vCPUs (AMD EPYC).", "searches for saddles and their ends with a learned potential, and not DFT, 3 runs (127 atoms): 33 to 216 s each on one shared H100.", "turning groups about their bonds, with no energies: 3 s on 4 vCPUs (AMD EPYC).", "relaxations with a learned potential, and not DFT, 2 runs (117 to 127 atoms): 23 to 25 s each on one shared H100.", "checks of the proposed structures with the learned potential PET-MAD and D3(BJ), 2 runs (127 atoms): 64 to 276 s each on 8 vCPUs (AMD EPYC).", "r²SCAN+rVV10 relaxation in our DFT code, with the learned potential PET-MAD choosing the steps, 10 runs (105 to 127 atoms): 44 to 116 s each on 16 vCPUs (AMD EPYC, Intel Xeon).", "r²SCAN+rVV10 single point in our DFT code, with a search for lower electronic states, 13 runs (105 to 127 atoms): 50 to 115 s each on 16 vCPUs (AMD EPYC, Intel Xeon).", "r²SCAN+rVV10 relaxation of a molecule in our DFT code, with the learned potential PET-MAD choosing the steps, 3 runs (10 to 22 atoms): 28 to 42 s each on 8 vCPUs (AMD EPYC, Intel Xeon).", "r²SCAN+rVV10 single point of a molecule in our DFT code, with a search for lower electronic states, 3 runs (10 to 22 atoms): 19 to 35 s each on 8 vCPUs (AMD EPYC, Intel Xeon).", "r²SCAN+rVV10 search for saddles and their ends in our DFT code, with the learned potential PET-MAD choosing the steps (127 atoms): 1,615 s on 16 vCPUs (AMD EPYC).", "search for the lowest product with the learned potential PET-MAD and D3(BJ) (127 atoms): 1,231 s on 16 vCPUs (AMD EPYC).", "rev-vdW-DF2 single point in our DFT code, with a search for lower electronic states, 2 runs (105 to 117 atoms): 40 to 43 s each on 16 vCPUs (AMD EPYC).", "RPBE single point in our DFT code, with a search for lower electronic states, 2 runs (105 to 117 atoms): 23 to 27 s each on 16 vCPUs (AMD EPYC).", "HSE06-D3(BJ) single point in our DFT code, with a search for lower electronic states, 2 runs (105 to 117 atoms): 13 to 20 s each on one H200.", "ωB97M-V single point in our DFT code, with a search for lower electronic states, 2 runs (105 to 117 atoms): 19 to 23 s each on one H200.", "rev-vdW-DF2 single point of a molecule in our DFT code, with a search for lower electronic states, 2 runs (10 to 22 atoms): 20 to 29 s each on 8 vCPUs (AMD EPYC, Intel Xeon).", "RPBE single point of a molecule in our DFT code, with a search for lower electronic states, 2 runs (10 to 22 atoms): 12 to 15 s each on 8 vCPUs (AMD EPYC, Intel Xeon).", "HSE06-D3(BJ) single point of a molecule in our DFT code, with a search for lower electronic states (22 atoms): 12 s on one H200.", "ωB97M-V single point of a molecule in our DFT code, with a search for lower electronic states (22 atoms): 13 s on one H200.", "HSE06-D3(BJ) single point of a molecule in our DFT code, with a search for lower electronic states (10 atoms): 31 s on 8 vCPUs (Intel Xeon).", "ωB97M-V single point of a molecule in our DFT code, with a search for lower electronic states (10 atoms): 77 s on 8 vCPUs (Intel Xeon).", "rev-vdW-DF2 single points on 4 structures in our DFT code, with a search for lower electronic states (127 atoms): 179 s on 16 vCPUs (AMD EPYC).", "RPBE single points on 4 structures in our DFT code, with a search for lower electronic states (127 atoms): 114 s on 16 vCPUs (AMD EPYC).", "HSE06-D3(BJ) single points on 4 structures in our DFT code, with a search for lower electronic states (127 atoms): 63 s on one H200.", "ωB97M-V single points on 4 structures in our DFT code, with a search for lower electronic states (127 atoms): 134 s on one H200.", "r²SCAN+rVV10 force constants by finite differences in our DFT code, 5 runs (105 to 127 atoms): 147 to 616 s each on 16 vCPUs (AMD EPYC).", "r²SCAN+rVV10 force constants by finite differences in our DFT code, 2 runs (10 to 22 atoms): 116 to 260 s each on 8 vCPUs (AMD EPYC, Intel Xeon)."]}